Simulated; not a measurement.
{"step": "MoOCl4* → MoOCl3* + Cl*", "covered_by": "O*, 15 in the cell, or 12.1 a nm²", "face": "tetragonal MoSi₂(112)", "about": "Part of a network of reactions for the thermal atomic layer deposition of MoSi2 on itself. The slab was cut from the crystal at rev-vdW-DF2's lattice (a = 3.215, c = 7.867 Å), and is 8.3 Å thick, with its lowest 57% of atoms held and Si outermost. In rev-vdW-DF2 it had the lowest surface energy of 19 endings of 9 low-index faces that aren't polar, each in its smallest cell, at chemical potentials midway between those of the film's equilibria with its two neighbouring solids. In rev-vdW-DF2's tests of this slab with Cl, CO and an adatom, a finer k-mesh than the energies' moved an energy of adsorption by up to 0.02 eV (1.8%), a wider cell (where the site was the same) by 0.03 eV (2.3%), and more held layers by 0.09 eV (7.4%), where the percentages are of those energies' mean size. Its outer atoms shift off their symmetric places, in patterns that lie within 0.02 eV a cell of one another. The film is taken to be this form of the crystal, though it may grow in another, or be amorphous.", "method": "Plane-wave PAW DFT in our DFT code. rev-vdW-DF2 made the structures and vibrations, from starts that learned potentials proposed, and r²SCAN+rVV10, optB88-vdW and RPBE are single points on those structures. optB88-vdW is close kin to rev-vdW-DF2, so their agreement shows little. RPBE has no dispersion, so it binds large fragments too weakly, to the slab and to each other. A star marks what is adsorbed. Energies are electronic, with no zero-point energy unless they say so. PET-MAD ran with D3 dispersion. The slab is Mo24Si60, with its lowest 48 atoms held, in a cell of 1.24 nm² by 27.5 Å, with a dipole correction. Its k-mesh is 2×2 shifted for structures and 3×3 for energies, which are extrapolated from a Gaussian smearing of 0.2 eV. Each energy had a search for lower electronic states. rev-vdW-DF2's also tested for a magnet, and the other methods have spin only where it found one. In a bond or a structure the slab's atoms are marked (s) and the layer's (l), and z is from the slab's highest atom under the layer alone. Atoms count as bonded within 1.22 times the sum of their covalent radii plus 0.1 Å, and hollows of different stacking aren't told apart. Wavenumbers are with the slab held still, so by the reduced mass the stretch of a bond to one of its atoms is too low, by up to about half where that atom is much the lighter. The layer is held still too, so the stretch of a heavy atom's bond to one of its light atoms can be several times too low. The layer's copies are spectators, and whatever the equation names is added to them. Every structure has that same count, which stay whole on the slab but are arranged anew, and its energy is taken against the layer alone, as its own search arranged it, which needn't be the lowest way. What is added can squeeze the spectators into the rest of a small cell, which can cost more than on a wide face at this coverage. Only a metal atom that is added, bare or in a complex, may bond to spectators, and not if one of its ligands is their like. Any other bond to one counts as another species, and so as another step. Whether such a layer would form, or last at a process's temperature, isn't tested here. Each reactant and product is at its lowest found, in a cell of its own with the whole layer. But MoOCl4* was sought by landing the free molecule, so a lower form may lie behind a barrier. A path may pass through such a form, and the values still count from the given one.", "the_layer_alone_in_rev-vdW-DF2": {"copies_by_their_bonds": {"O to 2 Si": 9, "O to 1 Mo and 2 Si": 6}, "it_rebuilds_the_face": "It moves atoms of the slab by up to about 1.5 Å."}, "search": "The learned potential PET-MAD began 36 scans and 80 guesses with the bonds half made, tried tops in 96 further arrangements of the spectators, and refined the lowest. DFT tried 1 of its lowest paths, and a lower one may exist. Moves between sites, of the spectators too, are taken to be faster than the step.", "known_errors": ["Against 15 barriers of small molecules on Ru, Rh, Ir and NiAl, derived from measurements (three are those of functionals that match molecular beams, one of them RPBE), the mean absolute error was 0.41 eV (46% of the mean size) in rev-vdW-DF2, 0.50 (55%) in r²SCAN+rVV10, 0.35 (39%) in optB88-vdW and 0.16 (18%) in RPBE. On average rev-vdW-DF2 put the 7 from the gas 0.56 eV (77%) too low, the 5 splittings on the surface 0.29 eV (31%) too low and the 3 recombinations 0.28 eV (22%) too high. In rev-vdW-DF2, 29 differences between them of over 0.2 eV (0.87 on average) were 58% off, and 86% had the right sign. So rev-vdW-DF2 missed our pass mark (0.2 eV and 25%, with differences under 50% off and 85% right in sign). RPBE met it. Trends between faces are barely tested. No measured case had a halogen, a precursor or a large ligand, or was on Mo or a silicide.", "In all 26 whole reactions that were checked against tabulated enthalpies (of metal halides, carbonyls and RuO₄), all four methods put the way from the gaseous precursor to the film too far uphill, by a mean 1.6 to 1.9 eV a molecule (47% to 57% of the mean size). Their spread doesn't show this error, and how it's shared among the steps is unknown.", "That check is of clean faces. Among spectators only two values were checked, water's binding among O on Ru and CO's barrier to burning among O on Rh (with 0.44 of a layer, against the measured 0.5), and the mean absolute error was 0.18 eV (20% of the mean size) in rev-vdW-DF2, 0.33 (37%) in r²SCAN+rVV10, 0.18 (21%) in optB88-vdW and 0.27 (30%) in RPBE. These are too few for a pass.", "A lower arrangement may exist. A fragment that is no step's reactant has seldom had such a start.", "Of 161 random states and tops on covered faces, a search twice as long from another seed found one lower by over 0.1 eV for 29 (18%), by 1.12 eV at most, and only a higher one for 25. It found one for 1 of the 2 that had none.", "In 14 random cases with no spin in the narrower cells, VASP's r²SCAN+rVV10 gave the saddles' heights over their two ends within 0.008 eV of this program's on average (1.0% of their mean size), and 0.04 eV at worst."], "outcome": "The top is a saddle that was converged on DFT's forces, with a negative curvature along its mode. DFT relaxations from its two sides gave the structures before and after it. Those could stop at 0.05 eV/Å, so either may be a shelf and no true minimum.", "top_above_the_reactants_eV": {"covered": {"rev-vdW-DF2": 0.22, "r²SCAN+rVV10": 0.16, "optB88-vdW": 0.19, "RPBE": 0.13, "range": "0.09 eV, 51% of their mean size (0.06 eV without RPBE)"}, "clean": {"rev-vdW-DF2": 0.19, "r²SCAN+rVV10": 0.17, "optB88-vdW": 0.18, "RPBE": 0.07}}, "top_above_the_free_molecule_eV": {"covered": {"rev-vdW-DF2": -1.63, "r²SCAN+rVV10": -2.2, "optB88-vdW": -1.95, "RPBE": -0.58, "range": "1.62 eV, 102% of their mean size (0.57 eV without RPBE)", "signs": "agree"}, "clean": {"rev-vdW-DF2": -2.72, "r²SCAN+rVV10": -3.1, "optB88-vdW": -2.79, "RPBE": -1.48}}, "top_above_the_products_eV": {"covered": {"rev-vdW-DF2": -0.24, "r²SCAN+rVV10": -0.54, "optB88-vdW": -0.26, "RPBE": -0.24, "range": "0.30 eV, 94% of their mean size (0.30 eV without RPBE)"}, "clean": {"rev-vdW-DF2": 1.55, "r²SCAN+rVV10": 1.67, "optB88-vdW": 1.46, "RPBE": 1.16}}, "reaction_energy_eV": {"covered": {"rev-vdW-DF2": 0.46, "r²SCAN+rVV10": 0.71, "optB88-vdW": 0.45, "RPBE": 0.37, "range": "0.34 eV, 68% of their mean size (0.26 eV without RPBE)", "signs": "agree"}, "clean": {"rev-vdW-DF2": -1.36, "r²SCAN+rVV10": -1.49, "optB88-vdW": -1.27, "RPBE": -1.09}}, "rise_of_the_top_from_the_clean_face_eV": {"rev-vdW-DF2": 1.1, "r²SCAN+rVV10": 0.9, "optB88-vdW": 0.83, "RPBE": 0.9, "range": "0.27 eV, 29% of their mean size (0.27 eV without RPBE)", "signs": "agree"}, "rates": {"about": "By transition-state theory, at kT/h over the highest in free energy of the top and the two sides, with no tunnelling, diffusion or count of equivalent paths. Where two fragments meet, a constant is per site, and is to be multiplied by both coverages. The adsorbate's atoms vibrate harmonically on a rigid slab, with imaginary modes and those under 50 cm⁻¹ raised to that, which understates the entropy of what is loosely bound. They leave out the layer's own vibrations and the entropy of its arrangements.", "°C": [200, 300, 400], "forward": {"rev-vdW-DF2_zero_point_change_to_the_top_eV": -0.01, "rev-vdW-DF2_prefactor_over_the_top_at_300_°C_per_s": "5.1e+12", "log10_rate_constant_per_s": {"rev-vdW-DF2": [9.3, 10.3, 11.0], "r²SCAN+rVV10": [6.7, 8.1, 9.1], "optB88-vdW": [9.5, 10.4, 11.1], "RPBE": [10.3, 11.1, 11.6], "range": [3.6, 3.0, 2.5], "range_without_RPBE": [2.8, 2.3, 2.0]}}, "backward": "In every method its free energy only falls, so it's at the theory's ceiling of kT/h, about 1e13 per s.", "from_the_gas": {"about": "Of an ideal gas that is trapped at every collision, and then either leaves or takes this step, on 15 sites a nm². It assumes a free way to where the path begins, which may be a ready hole in the layer, so the real chance may be orders of magnitude lower.", "collisions_per_site_and_s_at_10_Pa": [5100.0, 4600.0, 4300.0], "log10_chance_per_collision_if_the_way_in_is_free": {"rev-vdW-DF2": [0.0, 0.0, 0.0], "r²SCAN+rVV10": [0.0, 0.0, 0.0], "optB88-vdW": [0.0, 0.0, 0.0], "RPBE": [-0.3, -0.5, -0.7], "range": [0.3, 0.5, 0.7], "range_without_RPBE": [0.0, 0.0, 0.0]}}}, "in_rev-vdW-DF2": {"apart": {"MoOCl4*": "Cl to 1 Si; O to 1 Si", "MoOCl3*": "Cl to 1 Si", "Cl*": "Cl to 1 Si"}, "along_the_path": {"before": {"eV_against_the_top_on_the_structures_mesh": -0.21, "parting_Mo1–Cl2_Å": 2.62, "bonded": "Cl to 1 Si; O to 1 Si"}, "top": {"eV_against_the_top_on_the_structures_mesh": 0.0, "parting_Mo1–Cl2_Å": 3.48, "bonded": "Cl to 1 Si; O to 1 Si"}, "after": {"eV_against_the_top_on_the_structures_mesh": -0.03, "parting_Mo1–Cl2_Å": 3.99, "bonded": "Cl to 1 Si; O to 1 Si"}}, "at_the_top": {"bonds_to_the_slab_Å": {"Cl2–Si(s)": [2.12], "O6–Si(s)": [1.7]}, "own_bonds_Å": {"Mo1–Cl3": 2.24, "Mo1–Cl4": 2.24, "Mo1–Cl5": 2.24, "Mo1–O6": 1.81}, "bader_charge_e": -1.24, "bader_charges_e": {"Mo1": 1.94, "Cl2": -0.73, "Cl3": -0.4, "Cl4": -0.41, "Cl5": -0.41, "O6": -1.24}, "work_function_eV": {"the_layer_alone": 5.82, "with_it": 5.72}, "moment_of_the_cell_μB": 1.55, "wavenumbers_cm-1": "21i 24 31 62 65 77 90 102 119 137 175 222 251 313 396 417 432 794", "to_the_nearest_spectators_Å": ["O6–O(l) 2.58", "O6–O(l) 2.63", "Cl2–O(l) 2.87"], "structure_Å": "Mo1 0.00 0.00 3.13; Cl2 3.05 -1.12 1.87; Cl3 -2.15 0.07 3.75; Cl4 1.04 -1.03 4.82; Cl5 0.54 2.17 3.03; O6 0.01 -0.68 1.45; Si(s) 3.99 -0.78 0.00; Si(s) -0.07 -0.95 -0.22; O(l) -1.84 -0.80 -0.35; O(l) -0.19 -2.69 -0.24; O(l) 5.41 -0.12 0.58"}}, "notes": ["MoOCl4* is bound differently on the clean face (Mo to 1 Mo and 1 Si; Cl to 1 Si (×3)), so the two faces' values are of unlike states.", "MoOCl3* is bound differently on the clean face (Mo to 2 Mo and 5 Si; Cl to 1 Si (×2); O to 1 Mo and 1 Si), so the two faces' values are of unlike states.", "The two faces' tops are bound in unlike ways, so their difference includes a change of path.", "Where a top lies below the reactants or the products, the barrier is only the rise to the higher of those."], "doubts": ["The barrier to getting through the layer from the gas has no estimate here, and may be what limits this step.", "Some of these results are doubtful; see the notes after them."], "notes_on_the_results": {"doubts": ["MoOCl4*, with the layer, moves an atom of the slab by about 1.47 Å, so it doesn't simply lie on the face as that was cut.", "In rev-vdW-DF2 1 of 4 starts of MoOCl4* didn't stay as they were. The lowest of those bonded to a spectator, or changed or pushed off one, 0.48 eV above the given state.", "On PET-MAD 12 of 56 starts of MoOCl4* broke up, so it may split where it reaches the slab, as most of those starts put it in a ready hole in the layer. Its state is only the lowest that stayed whole.", "MoOCl4* on the clean face moves distant atoms of the slab by up to 0.46 Å, so its energy may include a change of the face itself.", "On PET-MAD 17 of 64 starts of MoOCl4* on the clean face broke up, so it may split as it lands. Its state is only the lowest that stayed whole.", "MoOCl3*, with the layer, moves an atom of the slab by about 1.45 Å, so it doesn't simply lie on the face as that was cut.", "On PET-MAD 13 of 56 starts of MoOCl3* broke up, so it may split where it reaches the slab, as most of those starts put it in a ready hole in the layer. Its state is only the lowest that stayed whole.", "In rev-vdW-DF2 1 of 4 starts of MoOCl3* on the clean face didn't stay as they were. The lowest of those became MoOCl2* + Cl*, 0.01 eV below the given state, which may be short-lived.", "On PET-MAD 13 of 112 starts of MoOCl3* on the clean face broke up, so it may split as it lands. Its state is only the lowest that stayed whole.", "Cl*, with the layer, moves an atom of the slab by about 1.47 Å, so it doesn't simply lie on the face as that was cut.", "The top, with the layer, moves an atom of the slab by about 1.47 Å, so it doesn't simply lie on the face as that was cut.", "The clean face's top moves distant atoms of the slab by up to 0.42 Å, so its energy may include a change of the face itself."]}, "run_times": ["a search for a fragment's layers with the learned potential PET-MAD (105 atoms): 2,355 s on 16 vCPUs (AMD EPYC).", "anneals by molecular dynamics, and relaxations with a learned potential, and not DFT (99 atoms): 109 s on one shared H100.", "relaxations with a learned potential, and not DFT (99 atoms): 1 s on one shared H100.", "rev-vdW-DF2 relaxation of a slab in our DFT code, 5 runs (99 atoms): 56 to 125 s each on 16 vCPUs (AMD EPYC, Intel Xeon).", "rev-vdW-DF2 single point on a slab in our DFT code, with a search for lower electronic states, 3 runs (99 atoms): 34 to 382 s each on 16 vCPUs (AMD EPYC).", "a search for a fragment's poses with the learned potential PET-MAD (90 atoms): 503 s on 16 vCPUs (AMD EPYC).", "a search for a step's saddles with the learned potential PET-MAD, 2 runs (90 to 105 atoms): 1,440 to 5,847 s each on 16 vCPUs (AMD EPYC, Intel Xeon).", "a search for a fragment's poses among spectators with the learned potential PET-MAD (105 atoms): 1,432 s on 16 vCPUs (Intel Xeon).", "rev-vdW-DF2 search for a saddle and its ends in our DFT code, with the learned potential PET-MAD choosing the steps (105 atoms): 737 s on 16 vCPUs (AMD EPYC).", "r²SCAN+rVV10 single point on a slab in our DFT code, with a search for lower electronic states (99 atoms): 184 s on 16 vCPUs (AMD EPYC).", "optB88-vdW single point on a slab in our DFT code, with a search for lower electronic states (99 atoms): 73 s on 16 vCPUs (AMD EPYC).", "RPBE single point on a slab in our DFT code, with a search for lower electronic states (99 atoms): 50 s on 16 vCPUs (AMD EPYC).", "rev-vdW-DF2 single point on a slab in our DFT code, with a search for lower electronic states (105 atoms): 382 s on 32 vCPUs (Intel Xeon).", "r²SCAN+rVV10 single point on a slab in our DFT code, with a search for lower electronic states (105 atoms): 1,216 s on 32 vCPUs (Intel Xeon).", "optB88-vdW single point on a slab in our DFT code, with a search for lower electronic states (105 atoms): 384 s on 32 vCPUs (Intel Xeon).", "RPBE single point on a slab in our DFT code, with a search for lower electronic states (105 atoms): 417 s on 32 vCPUs (Intel Xeon).", "rev-vdW-DF2 force constants of an adsorbate by finite differences in our DFT code (105 atoms): 875 s on 16 vCPUs (AMD EPYC)."]}